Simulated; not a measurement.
{"formula": "CeS2", "space_group": "Pnma", "property": "magnetic ground state among collinear orders", "method": {"name": "r²SCAN", "program": "dft", "known_error": "On compounds of Ce, Yb and the actinides in our tests, it told rightly whether a magnet has a net moment or is an antiferromagnet in 29 of 41, and gave moments to 30 of 43 that have no magnetic order."}, "notes": ["The moments are spins alone, and a site's is that within a sphere whose radius is about 0.4 of its atom's shortest bond.", "The polarisation is averaged over about 0.1 eV.", "r²SCAN leaves the 4f electron of trivalent Ce at the Fermi level, which can make an insulator a metal. A partly filled 4f shell has several states in r²SCAN, and a calculation can end in one that is up to 0.1 eV per atom above the lowest.", "r²SCAN can give a metal moments that are too large, or that the real one lacks, and can choose the wrong order.", "The moment on Ce is the spin alone, without the orbital moment, which opposes the spin and is usually larger."], "caution": "Some of these results are doubtful; see the notes after them.", "structure": {"cell": {"a": 8.08, "b": 16.289, "c": 4.105}, "sites": [["Ce", "8d", 0.1292, 0.1115, 0.2198], ["S", "4c", 0.1018, 0.25, 0.6612], ["S", "4c", 0.3936, 0.25, 0.1458], ["S", "8d", 0.1252, 0.5671, 0.241]], "relaxed_in": "r²SCAN", "starting_structure": "a measured one from the Crystallography Open Database"}, "values": {"magnetic_order": "ferromagnetic", "kind_of_order_is_decided_in_this_method": false, "net_moment_μB_per_formula_unit": 1.0, "magnetisation_T": 0.17, "site_moments_μB": {"Ce": 0.98}, "spin_polarisation_at_fermi_level_percent": 97, "whole_band_gap_of_the_insulating_spin_eV": 0.95, "list_of_orders": [{"order": "parallel spins", "energy_meV_per_magnetic_atom": 0}, {"order": "spins opposed in none of the Ce–Ce pairs at 4.05 Å, half at 4.51 Å, half at 4.56 Å, none at 5.59 Å, none at 5.94 Å and half at 6.06 Å", "energy_meV_per_magnetic_atom": 0.4}, {"order": "spins opposed in none of the Ce–Ce pairs at 4.05 Å, all at 4.51 Å, none at 4.56 Å, none at 5.59 Å, none at 5.94 Å and all at 6.06 Å", "energy_meV_per_magnetic_atom": 0.5}, {"order": "spins opposed in none of the Ce–Ce pairs at 4.05 Å, none at 4.51 Å, all at 4.56 Å, none at 5.59 Å, none at 5.94 Å and none at 6.06 Å", "energy_meV_per_magnetic_atom": 0.7}]}, "ground_state": {"method": "r²SCAN", "program": "dft", "energy_above_hull_meV_per_atom": 7}, "notes_on_the_results": {"notes": ["By their coarse meshes of k-points, the list's energies can be several meV off.", "The crystal's relaxation moved far from the starting structure.", "The magnetic order is undecided, since the lowest states are too close to rank with confidence. One of them has a net moment of 0.5 μB per formula unit, and the values are for another. The pairs that S bridges at over 140° are Ce–S–Ce at 5.59 to 6.10 Å (151 to 169°).", "This is the lowest state found from 34 collinear starts. The list's distances and energies, per Ce, are from rougher runs with fewer k-points, on the structure relaxed from parallel spins. With the full k-points, and relaxed only where that promised a gain, the best other state of short period lies 0.5 meV per Ce higher. An order that turns over less often, as with two layers up and two down, lies closer to parallel spins, at +0.5 meV per Ce with the full k-points, but isn't counted as the best other state. The list leaves out further states, from +1.0 up.", "It is a half-metal, with its gap in the minority spin.", "The ground state's bands, in r²SCAN, touch or overlap only slightly, and that functional can close a real gap."]}}